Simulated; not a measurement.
{"step": "cyclo[CCCH2CH2CCHCH2CH]* + O* → cyclo[CCCH2CH2CCCH2CH]* + OH*", "face": "Ir(111)", "about": "Part of a network of reactions for the thermal atomic layer deposition of Ir on itself. The slab was cut from the crystal at rev-vdW-DF2's lattice (a = 3.859 Å), and is 11.1 Å thick, with its lowest 67% of atoms held. In rev-vdW-DF2's tests of this slab with Cl, CO and an adatom, a finer k-mesh than the energies' moved an energy of adsorption by up to 0.02 eV (1.0%), a wider cell (where the site was the same) by 0.05 eV (2.3%), and more held layers by 0.06 eV (2.9%), where the percentages are of those energies' mean size.", "method": "Plane-wave PAW DFT in our DFT code. rev-vdW-DF2 made the structures and vibrations, from starts that learned potentials proposed, and r²SCAN+rVV10, optB88-vdW and RPBE are single points on those structures. optB88-vdW is close kin to rev-vdW-DF2, so their agreement shows little, and RPBE has no dispersion, so it binds large fragments too weakly. A star marks what is adsorbed. Each fragment is alone in its cell on a clean face, where a film that grows is crowded and rough. Energies are electronic, with no zero-point energy unless they say so. The slab is Ir96, with its lowest 64 atoms held, in a cell of 1.03 nm² by 27.5 Å, with a dipole correction. Its k-mesh is 2×2 shifted for structures and 3×3 shifted for energies, which are extrapolated from a Gaussian smearing of 0.2 eV. Each energy had a search for lower electronic states. rev-vdW-DF2's also tested for a magnet, and the other methods have spin only where it found one. Wavenumbers are with the slab held still, so by the reduced mass the stretch of a bond to one of its atoms is too low, by up to about half where that atom is much the lighter. Reactants and products are each at their lowest found, and apart, from runs that aren't among those timed here. Atoms count as bonded within 1.22 times the sum of their covalent radii plus 0.1 Å, and hollows of different stacking aren't told apart.", "search": "The learned potential PET-MAD began 18 scans and 40 guesses with the bonds half made, and refined the lowest, which it also tried at 24 other places. Another learned potential climbed from 32 copies of the lowest tops. DFT tried 2 of the lowest paths, and a lower one may exist. Moves between sites and conformers are taken to be faster than the step. One calculator jumped between all these structures, which is the likely cause of any warning on its trajectory's energy.", "known_errors": ["Against 15 barriers of small molecules on Ru, Rh, Ir and NiAl, derived from measurements (three are those of functionals that match molecular beams, one of them RPBE), the mean absolute error was 0.41 eV (46% of the mean size) in rev-vdW-DF2, 0.50 (55%) in r²SCAN+rVV10, 0.35 (39%) in optB88-vdW and 0.16 (18%) in RPBE. On average rev-vdW-DF2 put the 7 from the gas 0.56 eV (77%) too low, the 5 splittings on the surface 0.29 eV (31%) too low and the 3 recombinations 0.28 eV (22%) too high. In rev-vdW-DF2, 29 differences between them of over 0.2 eV (0.87 on average) were 58% off, and 86% had the right sign. So rev-vdW-DF2 missed our pass mark (0.2 eV and 25%, with differences under 50% off and 85% right in sign). RPBE met it. Trends between faces are barely tested. No measured case had a halogen, a precursor or a large ligand, or was on Mo or a silicide.", "A random 162 steps were searched again on PET-MAD alone, about three times as hard and from another seed. In rev-vdW-DF2 its top was over 0.1 eV lower (about 14% of a typical barrier) in 24, and that much higher in 11. Only 10 of the lower ones were converged saddles that lead to the products, and those were at most 0.5 eV lower.", "As a test of the program alone, VASP made r²SCAN+rVV10 single points on the same structures for 1099 steps of smaller fragments without spin. Its barriers differed from our DFT code's by a mean 0.004 eV (0.6% of their mean size), and by at most 0.03."], "outcome": "The top is a saddle that was converged on DFT's forces, with a negative curvature along its mode. DFT relaxations from its two sides gave the structures before and after it. Those could stop at 0.05 eV/Å, so either may be a shelf and no true minimum.", "top_above_the_reactants_eV": {"rev-vdW-DF2": 1.41, "r²SCAN+rVV10": 1.53, "optB88-vdW": 1.44, "RPBE": 1.45, "range": "0.12 eV, 8% of their mean size (0.12 eV without RPBE)"}, "reaction_energy_eV": {"rev-vdW-DF2": 0.19, "r²SCAN+rVV10": 0.11, "optB88-vdW": 0.23, "RPBE": 0.16, "range": "0.12 eV, 70% of their mean size (0.12 eV without RPBE)", "signs": "agree"}, "rates": {"about": "By transition-state theory, at kT/h over the highest in free energy of the top and the two sides, with no tunnelling, diffusion or count of equivalent paths. Where two fragments meet, a constant is per site, and is to be multiplied by both coverages. The adsorbate's atoms vibrate harmonically on a rigid slab, with imaginary modes and those under 50 cm⁻¹ raised to that, which understates the entropy of what is loosely bound.", "°C": [200, 300, 400], "forward": {"rev-vdW-DF2_zero_point_change_to_the_top_eV": -0.17, "rev-vdW-DF2_prefactor_over_the_top_at_300_°C_per_s": "1.9e+13", "log10_rate_constant_per_s": {"rev-vdW-DF2": [-0.1, 2.3, 4.0], "r²SCAN+rVV10": [-1.4, 1.3, 3.1], "optB88-vdW": [-0.4, 2.1, 3.8], "RPBE": [-0.5, 2.0, 3.8], "range": [1.3, 1.0, 0.9], "range_without_RPBE": [1.3, 1.0, 0.9]}}, "backward": {"rev-vdW-DF2_zero_point_change_to_the_top_eV": -0.17, "rev-vdW-DF2_prefactor_over_the_top_at_300_°C_per_s": "8.0e+12", "log10_rate_constant_per_s": {"rev-vdW-DF2": [1.6, 3.6, 5.0], "r²SCAN+rVV10": [-0.5, 1.9, 3.6], "optB88-vdW": [1.7, 3.7, 5.1], "RPBE": [1.0, 3.1, 4.6], "range": [2.2, 1.8, 1.5], "range_without_RPBE": [2.2, 1.8, 1.5]}}}, "in_rev-vdW-DF2": {"apart": {"cyclo[CCCH2CH2CCHCH2CH]*": "C to 2 Ir (×3); C to 1 Ir (×2)", "O*": "O to 3 Ir", "cyclo[CCCH2CH2CCCH2CH]*": "C to 2 Ir (×4); C to 1 Ir", "OH*": "O to 2 Ir"}, "along_the_path": {"before": {"eV_against_the_top_on_the_structures_mesh": -1.37, "parting_C10–H11_Å": 1.11, "forming_H11–O17_Å": 2.97, "bonded": "C to 2 Ir (×3); C to 1 Ir (×2); O to 3 Ir"}, "top": {"eV_against_the_top_on_the_structures_mesh": 0.0, "parting_C10–H11_Å": 1.4, "forming_H11–O17_Å": 1.33, "bonded": "C to 2 Ir (×3); C to 1 Ir (×2); O to 2 Ir"}, "after": {"eV_against_the_top_on_the_structures_mesh": -1.12, "parting_C10–H11_Å": 2.64, "forming_H11–O17_Å": 0.98, "bonded": "C to 2 Ir (×4); C to 1 Ir; O to 2 Ir"}}, "at_the_top": {"bonds_to_the_slab_Å": {"C1–Ir(s)": [2.03, 2.2], "C2–Ir(s)": [2.09, 2.16], "C9–Ir(s)": [2.05, 2.29], "C10–Ir(s)": [2.08], "C15–Ir(s)": [2.17], "O17–Ir(s)": [2.04, 2.13]}, "own_bonds_Å": {"C1–C2": 1.43, "C2–C3": 1.52, "C3–C6": 1.56, "C6–C9": 1.53, "C9–C10": 1.44, "C10–H11": 1.4, "C10–C12": 1.52, "C1–C15": 1.48, "C12–C15": 1.55}, "bader_charge_e": -1.09, "bader_charges_e": {"C1": -0.23, "C2": -0.18, "C3": 0.05, "C6": 0.04, "C9": -0.2, "C10": -0.25, "C12": 0.05, "C15": -0.07, "O17": -0.82}, "work_function_eV": {"clean": 5.75, "with_it": 4.71}, "d_band_centre_of_the_bonded_atoms_when_clean_eV": -2.13, "largest_move_of_a_slab_atom_Å": 0.21, "wavenumbers_cm-1": "1671i 136 163 187 236 254 261 296 310 360 369 401 436 458 480 523 582 622 684 689 779 803 856 861 897 936 966 999 1021 1050 1107 1121 1162 1173 1182 1222 1261 1277 1285 1311 1327 1407 1413 1434 2876 2922 2938 2966 2973 2979 3000", "structure_Å": "C1 0.00 0.00 1.60; C2 -0.66 -1.26 1.76; C3 -1.52 -1.55 2.98; H4 -1.01 -1.09 3.85; H5 -1.57 -2.63 3.16; C6 -2.96 -0.98 2.83; H7 -3.31 -0.56 3.79; H8 -3.64 -1.81 2.59; C9 -3.11 0.09 1.75; C10 -2.74 1.47 1.93; H11 -3.81 2.38 1.97; C12 -1.53 1.78 2.79; H13 -1.61 1.27 3.77; H14 -1.47 2.86 2.99; C15 -0.19 1.38 2.10; H16 0.68 1.77 2.65; O17 -4.83 3.17 1.67; Ir(s) -1.58 -0.26 0.09; Ir(s) 1.29 -0.21 0.05; Ir(s) -0.14 -2.56 0.20; Ir(s) -4.27 -0.22 0.09; Ir(s) -2.79 2.16 -0.04; Ir(s) -0.09 2.20 0.09; Ir(s) -5.61 2.19 0.06; Ir(s) -4.24 4.50 0.12"}}, "run_times": ["a search for a fragment's poses with the learned potential PET-MAD (112 atoms): 961 s on 16 vCPUs (AMD EPYC).", "a search for a step's saddles with the learned potential PET-MAD (113 atoms): 2,566 s on 16 vCPUs (AMD EPYC).", "rev-vdW-DF2 search for a saddle and its ends in our DFT code, with the learned potential PET-MAD choosing the steps (113 atoms): 1,002 s on 16 vCPUs (AMD EPYC).", "rev-vdW-DF2 relaxation of a slab in our DFT code (96 atoms): 58 s on 16 vCPUs (AMD EPYC).", "rev-vdW-DF2 single point on a slab in our DFT code, with a search for lower electronic states, 3 runs (96 to 113 atoms): 30 to 762 s each on 16 vCPUs (AMD EPYC).", "r²SCAN+rVV10 single point on a slab in our DFT code, with a search for lower electronic states, 2 runs (96 to 113 atoms): 206 to 377 s each on 16 vCPUs (AMD EPYC).", "optB88-vdW single point on a slab in our DFT code, with a search for lower electronic states, 2 runs (96 to 113 atoms): 52 to 112 s each on 16 vCPUs (AMD EPYC).", "RPBE single point on a slab in our DFT code, with a search for lower electronic states, 2 runs (96 to 113 atoms): 39 to 101 s each on 16 vCPUs (AMD EPYC).", "searches for saddles and their ends with a learned potential, and not DFT (113 atoms): 20 s on one shared H100.", "rev-vdW-DF2 force constants of an adsorbate by finite differences in our DFT code, 3 runs (113 atoms): 918 to 1,259 s each on 16 vCPUs (AMD EPYC)."]}